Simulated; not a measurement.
{"formula": "Zn3P2", "space_group": "Ia-3", "property": "electric field gradients and quadrupole couplings", "method": {"name": "r²SCAN", "program": "dft", "known_error": "In our tests on 74 crystals, 83 quadrupole couplings of various elements lay typically 10% from the measured ones, and within 25% four times in five, though small ones can be far off."}, "notes": ["The gradients are for atoms at rest. Vzz is the tensor's principal value of largest size. A coupling is the size of eQVzz/h, for the isotope's tabulated quadrupole moment Q (Stone, IAEA, INDC(NDS)-0833, 2021). A site's number counts its element's sites in the structure's order.", "The remaining notes are on the crystal's structure and ground state.", "A real form can lie above another if it is made at high pressure or temperature. DFT can also misrank two forms, as r²SCAN puts rutile above anatase, and hcp Co above bcc."], "caution": "Some of these results are doubtful; see the notes after them.", "structure": {"cell": {"a": 11.344}, "sites": [["Zn", "48e", 0.1089, 0.1442, 0.6186], ["P", "8a", 0, 0, 0], ["P", "24d", 0.2591, 0, 0.25]], "relaxed_in": "r²SCAN", "starting_structure": "a calculated one from the Alexandria database"}, "values": {"sites": {"Zn": {"Vzz_1e21_V_per_m2": 7.05, "asymmetry": 0.68, "Vzz_axis": "along ⟨111⟩", "isotope": "67Zn", "quadrupole_coupling_size_MHz": 20.8, "highest_NQR_line_MHz": 5.8}, "P1": {"Vzz_1e21_V_per_m2": -3.64, "asymmetry": 0.0}, "P2": {"Vzz_1e21_V_per_m2": -1.04, "asymmetry": 0.81}}}, "ground_state": {"method": "r²SCAN", "program": "dft", "energy_above_hull_meV_per_atom": 26, "magnetic_order": "none"}, "notes_on_the_results": {"notes": ["Where the asymmetry is near 1, Vzz's sign and axis say little.", "The remaining notes are on the crystal's structure and ground state.", "The crystal lies 26 meV per atom above another structure of this formula, a measured one (COD 1539991) in space group P4_2/nmc.", "At its size, the gap in r²SCAN is typically 20 to 40% too narrow, by our tests, and can be under half the real one."]}, "run_times": {"this_property": ["r²SCAN single point with electric field gradients (40 atoms, 4×4×4 k-mesh): 11 s on 16 vCPUs (AMD EPYC)."]}}